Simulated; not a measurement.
{"formula": "Cs2MnZr3O8", "space_group": "R3m", "property": "orbital make-up of the electronic states", "method": {"name": "r²SCAN+U (U = 1.7 eV on Mn), with Löwdin's projections of the states", "program": "our DFT code", "known_error": "In our tests on eleven compounds of Cr to Ni, VASP's U, which acts on other orbitals than our DFT code's, gave the d states 1 to 9 points more of the valence edge, in one made the lowest empty state another band's, and moved the d states' centre up by up to 0.4 eV and the anion's p down by up to 0.6 in the five where those were compared, while another choice of orbitals often changes a share by 10 to 60% of itself."}, "notes": ["Our DFT code projects the states on free atoms' orbitals, made orthogonal by Löwdin's method, and our own script averages over energy, so counts and shares are approximate.", "A shell's centre is the mean energy of the middle 80% of its filled states, over all its element's atoms, and its marks are the means around their 10% and 90% points. Its count includes its share of the bonds, so a formally empty shell has one too.", "What a shell has below the lowest energy that is counted, as in the 2s bands of N, O and F, is left out, so its count can be short.", "Energies are from the valence-band top, and states are counted down to −12 eV, or −17 for Cs 5p. A shell may have gaps between its marks, so its centre is a mean and needn't be a level. Weight in a distant band can pull a mark far out, and the centre too.", "The U lowers the filled states of the shell that it acts on and raises the empty ones, so these figures depend on its size.", "The shares of the highest filled and the lowest empty state are means over any states that are degenerate with them. Those within 0.3 eV can differ, since a flatter band nearby can outweigh that state.", "The rest of the states lies in shells that aren't named, such as most elements' outer s, or in no orbital, as between the atoms. Most metals' empty p shells aren't projected on, so their neighbours' counts and shares take in part of that weight.", "The empty d shell of Cs isn't projected on, so the other atoms' shares take in part of that weight.", "These states are calculated without spin–orbit coupling, which would split Cs 5p.", "The remaining notes are on the crystal's structure and ground state.", "In our tests on oxides of divalent Mn or Ni, the gap in r²SCAN with a U was mostly too narrow, by up to 1.8 eV.", "r²SCAN+U can choose the wrong magnetic order, or give one to a crystal that really has none."], "structure": {"cell": {"a": 6.497, "c": 21.546}, "sites": [["Cs", "3a", 0, 0, 0], ["Cs", "3a", 0, 0, 0.3542], ["Mn", "3a", 0, 0, 0.5185], ["Zr", "9b", 0.1665, 0.8335, 0.8351], ["O", "3a", 0, 0, 0.2177], ["O", "3a", 0, 0, 0.7867], ["O", "9b", 0.1586, 0.8414, 0.1219], ["O", "9b", 0.1779, 0.8221, 0.5521]], "relaxed_in": "r²SCAN+U (U = 1.7 eV on Mn)", "starting_structure": "a calculated one from the Alexandria database"}, "values": {"filled_shells": {"Cs 5p": {"electrons_per_atom": 5.9, "centre_eV": -8.32, "lower_mark_eV": -9.0, "upper_mark_eV": -7.5}, "Mn 3d": {"electrons_per_atom": 5.2, "centre_eV": -2.34, "lower_mark_eV": -4.4, "upper_mark_eV": -0.1}, "Zr 4d": {"electrons_per_atom": 1.8, "centre_eV": -4.05, "lower_mark_eV": -4.9, "upper_mark_eV": -2.6}, "O 2p": {"electrons_per_atom": 5.0, "centre_eV": -3.06, "lower_mark_eV": -4.6, "upper_mark_eV": -1.6}}, "shares_within_0.3_eV_of_the_valence_band_top_percent": {"Mn 3d": 47, "O 2p": 46, "Zr 4d": 3, "the rest": 3}, "shares_within_0.3_eV_of_the_conduction_band_bottom_percent": {"Zr 4d": 70, "O 2p": 13, "Mn 3d": 1, "the rest": 16}, "shares_of_the_highest_filled_state_percent": {"O 2p": 48, "Mn 3d": 46, "Zr 4d": 4, "the rest": 3}, "shares_of_the_lowest_empty_state_percent": {"Zr 4d": 78, "O 2p": 14, "Mn 3d": 1, "the rest": 7}}, "ground_state": {"method": "r²SCAN+U", "program": "our DFT code", "energy_above_hull_meV_per_atom": 42, "magnetic_order": "antiferromagnetic"}, "notes_on_the_results": {"notes": ["The highest energy at which Cs 5p holds most of the states is −7.78 eV, and the next band begins 2.10 eV above that."]}, "run_times": {"this_property": ["Our DFT code, r²SCAN+U single point with density of states (28 atoms, 75 k-points, 500-point k-mesh for the density of states, spin-polarised): 8.6 min on 16 vCPUs (Intel Xeon)."]}}